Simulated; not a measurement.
{"formula": "C14H10CoN6O4", "space_group": "Cc", "property": "magnetic ordering temperature, exchange couplings and magnons", "method": {"name": "r²SCAN+rVV10 fit to collinear orders' energies, with a classical Monte Carlo", "program": "The DFT code and UppASD 6.0.2", "known_error": "On insulators in our tests, it came within a quarter of the measured ordering temperature for 8 of 17, and was mostly too high."}, "notes": ["These values belong to the calculated collinear order, which may well not be the real one, and another order would have others.", "The couplings are from the energies of collinear orders, with the relaxed crystal held. 10 runs were made, in cells of up to 140 atoms. The k-meshes have 6 to 12 points.", "The magnons are from linear spin-wave theory without anisotropy.", "The Curie–Weiss temperature is much rougher than an ordering temperature, and can have the wrong sign where couplings compete.", "A coupling's neighbours are the number of such pairs that an atom of its first site has, on average.", "With the same couplings, quantum spins S would have mean-field and Curie–Weiss temperatures (S + 1)/S times as large as these classical ones.", "The remaining notes are on the crystal's structure and ground state.", "Without a U, the gap in r²SCAN+rVV10 of a compound with moments on an open d shell can be several times too narrow.", "r²SCAN+rVV10 can choose the wrong magnetic order, or give one to a crystal that really has none."], "caution": "Some of these results are doubtful; see the notes after them.", "values": {"neel_temperature_K": null, "mean_field_temperature_K": 44, "curie_weiss_temperature_K": -44, "model_keeps_the_order": true, "magnon_bandwidth_meV": 7.5, "fastest_magnon_speed_km_per_s": 5.1, "slowest_magnon_speed_km_per_s": 0.58, "mean_spins_with_what_they_induce_μB": {"Co": 3.0}, "chief_couplings": [{"pair": "Co–Co", "distance_Å": 5.49, "neighbours": 2, "spins": "opposed", "J_meV": -5.59}, {"pair": "Co–Co", "distance_Å": 7.75, "neighbours": 2, "spins": "opposed", "J_meV": -0.04}, {"pair": "Co–Co", "distance_Å": 9.08, "neighbours": 2, "spins": "parallel", "J_meV": -0.01}]}, "structure": {"cell": {"a": 14.341, "b": 12.192, "c": 9.085, "beta": 108.8}, "sites": [["Co", "4a", -0.0012, 0.1268, -0.0009], ["C", "4a", 0.0039, 0.3981, 0.1941], ["C", "4a", 0.0419, 0.0397, 0.3075], ["C", "4a", 0.0841, 0.2451, 0.6833], ["C", "4a", 0.1245, 0.2972, 0.5836], ["C", "4a", 0.1321, 0.2595, 0.8426], ["C", "4a", 0.2095, 0.3633, 0.6383], ["C", "4a", 0.218, 0.3237, 0.8963], ["C", "4a", 0.2581, 0.3778, 0.7951], ["C", "4a", 0.3194, 0.014, 0.0887], ["C", "4a", 0.3309, 0.0905, 0.5336], ["C", "4a", 0.4021, 0.0579, 0.197], ["C", "4a", 0.4207, 0.1476, 0.5852], ["C", "4a", 0.4483, 0.4814, 0.2056], ["C", "4a", 0.4925, -0.0009, 0.7492], ["O", "4a", 0.0772, 0.0096, 0.4454], ["O", "4a", 0.0757, 0.1136, 0.241], ["O", "4a", 0.4116, 0.4886, 0.5678], ["O", "4a", 0.4152, 0.4057, 0.2701], ["N", "4a", 0.1111, 0.2227, 0.9713], ["N", "4a", 0.1781, 0.2589, 0.0962], ["N", "4a", 0.2424, 0.3191, 0.054], ["N", "4a", 0.27, 0.1593, 0.4276], ["N", "4a", 0.3159, 0.2512, 0.4139], ["N", "4a", 0.4066, 0.2461, 0.5081], ["H", "4a", 0.0176, 0.1969, 0.6397], ["H", "4a", 0.0547, 0.4605, 0.8346], ["H", "4a", 0.0736, 0.3549, 0.2306], ["H", "4a", 0.0893, 0.2876, 0.4597], ["H", "4a", 0.1978, 0.1479, 0.3577], ["H", "4a", 0.238, 0.403, 0.5549], ["H", "4a", 0.2495, 0.0565, 0.0497], ["H", "4a", 0.3023, 0.3519, 0.1392], ["H", "4a", 0.3222, 0.4296, 0.8391], ["H", "4a", 0.3978, 0.1391, 0.2429]], "relaxed_in": "r²SCAN+rVV10", "starting_structure": "a measured one from the Crystallography Open Database"}, "ground_state": {"method": "r²SCAN+rVV10", "program": "dft", "energy_above_hull_meV_per_atom": 239, "magnetic_order": "antiferromagnetic"}, "notes_on_the_results": {"notes": ["They are fitted to E = −Σ J e·e over pairs of unit vectors, so a positive J favours parallel spins. There are 3 couplings, out to 9.1 Å, which take in those of longer bonds. The fit misses the energies by 0.00 meV per spin, where those energies span 11 meV per spin.", "All of one atom's couplings add up to: Co +11.2 meV. In such a sum each counts as positive where it favours this order. In the model, parallel spins lie 11 meV per spin above this order, with the structure held.", "In the model this order is stable against every small turn, so no spiral, canting or other order lies lower.", "In a classical Monte Carlo (UppASD) it orders at 5.3 K, against 44 K in mean field. Its couplings of over a twentieth of the strongest join the spins only into chains. The Monte Carlo's figure then rests on what little holds the order together, and on the shape of the sample that was simulated, so it isn't given as a value. Whether and where the real crystal orders would also depend on quantum fluctuations and on the anisotropy, which is left out."]}, "run_times": {"this_property": ["r²SCAN+rVV10 single point, 10 runs (spin-polarised): from 33 s (70 atoms, 12 k-points) to 76 s (140 atoms, 6 k-points) on 16 vCPUs, summing to 7.9 min.", "UppASD, classical Heisenberg Monte Carlo temperature scan with the model's ground state and spin waves (2 spins and 6 couplings per cell, supercells of some thousands of spins): 30 s on 16 vCPUs (AMD EPYC).", "Together these used 2.2 vCPU-hours."]}}